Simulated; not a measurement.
{"formula": "Co5RhGa6", "space_group": "Cmmm", "property": "magnetocrystalline anisotropy and orbital moments", "method": {"name": "r²SCAN with spin–orbit coupling, in the projected form, by second variation, summed by tetrahedra", "program": "dft", "known_error": "On 20 ferromagnetic metals in our tests, given their measured structures and orders, it had the measured easy direction for 16 and the anisotropy constant within a factor of two for 10, but another order can reverse its sign. r²SCAN has no unique form for spins that can tilt. On 60 random magnets with small cells, in the DFT code but with smearing, older PAW data and coarser k-meshes, the spin–orbit part in its multicollinear form, which we trust less, differed from the projected form's by a median of 21%, and had the other sign for 6. In the projected form, second variation came within 10% of self-consistent runs for 56 of the 58 of those that had both."}, "notes": ["The anisotropy is for 0 K, and includes the dipolar energy. We haven't tested the orbital moments against measurements.", "The remaining notes are on the crystal's structure and ground state.", "r²SCAN puts the magnetic metals Cr, Fe and Co too low in energy beside many of their compounds, so one that has been made can seem unstable, most of all where that element is among its competing phases.", "r²SCAN can give a metal moments that are too large, or that the real one lacks, and can choose the wrong order."], "values": {"anisotropy_constant_MJ_per_m3": 0.0095, "anisotropy_energy_meV_per_magnetic_atom": 0.0017, "easy_axis": "a", "hard_axis": "c", "direction_is_clear_of_the_k_point_error": false, "orbital_moments_μB": {"spins along a": {"Co1": 0.037, "Co2": 0.031, "Co3": 0.041, "Rh": 0.002}, "spins along b": {"Co1": 0.034, "Co2": 0.031, "Co3": 0.04, "Rh": 0.003}}}, "structure": {"cell": {"a": 4.11, "b": 12.326, "c": 5.699}, "sites": [["Co", "2a", 0, 0, 0], ["Co", "4i", 0, 0.3332, 0], ["Co", "4j", 0, 0.3337, 0.5], ["Rh", "2d", 0, 0, 0.5], ["Ga", "4l", 0, 0.5, 0.2403], ["Ga", "8n", 0, 0.1698, 0.2458]], "relaxed_in": "r²SCAN", "starting_structure": "a calculated one from the Alexandria database"}, "ground_state": {"method": "r²SCAN", "program": "dft", "energy_above_hull_meV_per_atom": 10, "magnetic_order": "ferrimagnetic", "kind_of_order_is_decided_in_this_method": false}, "notes_on_the_results": {"notes": ["In the calculated order, spins are opposed in all of the Co2–Co3 pairs at 2.85 Å and in none of the Co2–Co2 pairs at 2.90 Å. An element's sites are numbered as they come in the structure. The real crystal's pattern can be another.", "Spin–orbit coupling is added to the collinear state by second variation. In r²SCAN the spin moments within atomic spheres are Co1 0.93, Co2 0.64, Co3 −0.95, Rh −0.07 μB.", "The easiest direction comes out as a. Spins along b cost 0.0017 meV per magnetic atom more, and along c, the hardest, 0.0309. The barrier between the first two is K = 0.0095 MJ/m³, to within about 0.0109 from the k-points and how they are summed. K is too near its error, so which direction is easier isn't settled.", "In meV per magnetic atom, the energy along b less that along a is made of +0.0015 from spin–orbit coupling in second variation with smearing, −0.0001 from removing the smearing and +0.0003 from the dipolar fields between the atoms (without a sample's shape). Half the change in each element's spin–orbit energy is Co +0.0025, Rh −0.0009, Ga −0.0003. That splits what two elements cause together equally between them, and would add up to the first part if second order were exact.", "Orbital moments are means over a site's atoms, projected on orthogonalised (Löwdin) atomic orbitals, in second variation, and positive where parallel to the atom's spin.", "The dipolar part is summed over the spin density of the run without spin–orbit coupling. It leaves out each atom's field on itself, taking an atom to be all the points that lie nearest to it.", "In its projected form, r²SCAN sees the spin density only along the direction that is being tested, so a tilt of the spins away from that direction has no exchange field.", "The finest k-mesh has 2,592 points. The directions' energies are summed on it by tetrahedra, which have no smearing but converge more slowly with the k-mesh. The density, the spin and orbital moments and the elements' shares have a Gaussian smearing of 0.1 eV. The PAW data and the cutoff, of 561 eV, are the defaults of the DFT code."]}, "run_times": {"this_property": ["r²SCAN single point (12 atoms, 324 k-points, spin-polarised): 34 s on 8 vCPUs (Intel Xeon).", "NumPy and SciPy, dipolar sum over the spin density: 5 s on 8 vCPUs (Intel Xeon).", "r²SCAN single point with force-theorem magnetic anisotropy, continued from the converged state (12 atoms, 324 k-points, 2,592-point k-mesh for the non-self-consistent bands, spin-polarised): 20 min on 8 vCPUs (Intel Xeon).", "Together these used 2.7 vCPU-hours."]}}